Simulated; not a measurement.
{"formula": "RaMnS3", "space_group": "P6_3/mmc", "property": "relaxed structure and formation energy", "method": {"name": "r²SCAN", "program": "dft", "known_error": "On compounds other than oxides and halides in our tests, it missed measured formation enthalpies by 0.06 eV per atom and volumes by 1.6% on average."}, "notes": ["DFT took every step of the relaxation. No distortion of lower symmetry was looked for, except any that an order of spins or orbitals brings, so the crystal may be unstable against one.", "The values with spin–orbit coupling rest on a further run, with no atom moved and the spins started along c. All the others leave it out.", "The hull is built from a list of measured and predicted phases of these elements, in the same method. Most of those were relaxed by a learned potential and then loosely by DFT, which in a few left the potential's cell as it was.", "In our tests the cohesive energies of 22 transition metals missed by 0.4 eV per atom on average, and a compound carries its elements' errors in proportion.", "The formation energy is relative to bcc Ra, antiferromagnetic δ-Mn (lower in r²SCAN than its usual form) and orthorhombic S₈.", "Nearly all the compounds of Ra from which the hull is built are copies of like elements' compounds, so a missing competing phase is likelier than usual.", "Radium has no stable isotope, so this crystal is radioactive.", "Its gap is called direct or indirect in the zone of the magnetic cell, which is twice as large as the crystal's primitive cell and folds its bands.", "r²SCAN can choose the wrong magnetic order, or give one to a crystal that really has none."], "caution": "Some of these results are doubtful; see the notes after them.", "values": {"formation_energy_eV_per_atom": -1.461, "energy_above_hull_meV_per_atom": 0, "cohesive_energy_eV_per_atom": 4.17, "band_gap_eV": 0.37, "gap_is_direct": true, "least_direct_gap_eV": 0.37, "density_g_per_cm3": 5.38, "volume_Å3_per_atom": 23.3, "magnetic_order": "antiferromagnetic", "kind_of_order_is_decided_in_this_method": true, "net_moment_μB_per_formula_unit": 0.0, "formation_energy_with_spin_orbit_eV_per_atom": -1.459, "band_gap_with_spin_orbit_eV": 0.38, "dimensions_of_bonding": 3, "is_polar": false, "nearest_neighbours_Å": {"Mn–S": 2.35, "Ra–S": 3.42}, "neighbours": {"Ra": "12 S (6 at 3.42 and 6 at 3.56 Å) [RaS₁₂ anticuboctahedron]", "Mn": "6 S at 2.35 Å and 2 Mn at 2.88 Å [MnS₆ octahedron, angles 86 to 94°]", "S": "2 Mn at 2.35 Å (76° apart) and 4 Ra (2 at 3.42 and 2 at 3.56 Å)"}, "lowest_mixture_of_other_formulas": [{"formula": "RaMnS2", "space_group": "Cmcm", "share_of_atoms": 0.533, "formation_energy_eV_per_atom": -1.748, "structure_is_by_analogy": true}, {"formula": "RaS3", "space_group": "P-42_1m", "share_of_atoms": 0.267, "formation_energy_eV_per_atom": -1.228, "structure_is_by_analogy": true}, {"formula": "MnS2", "space_group": "P-3m1", "share_of_atoms": 0.2, "formation_energy_eV_per_atom": -0.782, "structure_is_by_analogy": true}], "energy_above_that_mixture_meV_per_atom": -44}, "structure": {"cell": {"a": 6.83, "c": 5.768}, "sites": [["Ra", "2c", "1/3", "2/3", 0.25], ["Mn", "2a", 0, 0, 0], ["S", "6h", 0.8433, 0.6866, 0.25]], "relaxed_in": "r²SCAN", "before_relaxation": {"source": "a guess, made by putting other elements into another crystal's structure, with its cell estimated from like compounds, by learned potentials and a fit to DFT's volumes", "space_group": "P6_3/mmc", "cell": {"a": 6.916, "c": 5.668}, "sites": [["Ra", "2c", "1/3", "2/3", 0.25], ["Mn", "2a", 0, 0, 0], ["S", "6h", 0.8403, 0.6806, 0.25]]}}, "notes_on_the_results": {"notes": ["Through its 12 S, Ra shares faces with 8 Ra and 6 Mn, and corners with 6 Ra and 6 Mn. Through its 6 S, Mn shares faces with 6 Ra and 2 Mn, and corners with 6 Ra.", "No other structure of this formula was found to lie lower.", "The relaxed crystal is itself among the listed phases, one built by analogy.", "Without a U, the gap in r²SCAN of a compound with moments on an open d shell can be several times too narrow."]}, "run_times": {"relaxation_and_ground_state": ["r²SCAN single point, 6 runs: from 10 s (10 atoms, 150 k-points, light settings) to 35 s (10 atoms, 4×4×4 k-mesh, spin-polarised) on 4 vCPUs (Intel Xeon), summing to 2.7 min.", "r²SCAN single point, 6 runs (spin-polarised): from 10 s (10 atoms, 576 k-points) to 33 s (20 atoms, 108 k-points, light settings) on 16 vCPUs, summing to 2.4 min.", "r²SCAN relaxation, 3 runs (spin-polarised): from 30 s (10 atoms, 252 k-points, 6 steps) to 72 s (20 atoms, 45 k-points, 5 steps) on 16 vCPUs, summing to 2.8 min.", "r²SCAN single point with band energies, 3 runs (20 atoms, spin-polarised): from 11 s (80 k-points, bands at 4 k-points) to 31 s (80 k-points, bands at 86 k-points) on 16 vCPUs, summing to 68 s.", "r²SCAN+SOC single point with band energies (20 atoms, 36 k-points, bands at 12 k-points): 1.9 min on 16 vCPUs (AMD EPYC).", "Together these used 2.4 vCPU-hours."]}}